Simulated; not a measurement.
{"formula": "LaZn3As3", "space_group": "P6_3/m", "property": "orbital make-up of the electronic states", "method": {"name": "r²SCAN+rVV10, with Löwdin's projections of the states", "program": "our DFT code", "known_error": "In our tests on 61 crystals, our DFT code and VASP agreed within 0.05 eV on a centre and 1 point on a share nine times in ten, but another choice of orbitals often changes a share by 10 to 60% of itself, and typically moves a centre by 0.1 eV, or by 0.3 for an early metal's d and 0.7 for a metal's p."}, "notes": ["Our DFT code projects the states on free atoms' orbitals, made orthogonal by Löwdin's method, and our own script averages over energy, so counts and shares are approximate.", "A shell's centre is the mean energy of the middle 80% of its filled states, over all its element's atoms, and its marks are the means around their 10% and 90% points. Its count includes its share of the bonds, so a formally empty shell has one too.", "In our tests against measurement (in arXiv:1505.05245 and arXiv:2007.11150), r²SCAN put the d states of Zn and Cd 1.6 to 3.2 eV too high.", "Energies are from the valence-band top, and states are counted down to −12 eV, or −17 for La 5d, Zn 3d, As 4s and As 4p. A shell may have gaps between its marks, so its centre is a mean and needn't be a level. Weight in a distant band can pull a mark far out, and the centre too.", "The shares of the highest filled and the lowest empty state are means over any states that are degenerate with them. Those within 0.3 eV can differ, since a flatter band nearby can outweigh that state.", "The rest of the states lies in shells that aren't named, such as most elements' outer s, or in no orbital, as between the atoms. Most metals' empty p shells aren't projected on, so their neighbours' counts and shares take in part of that weight.", "The d shell of La is wide enough to take in part of the neighbours' states, so its weight in the filled states can be too high.", "The f shell of La is empty in the free atom, so its count is mixed in from other states, and its weight in the filled states depends much on the projection.", "r²SCAN puts the empty f levels of La too low, so their share of the lowest empty states can be too high."], "caution": "The crystal's structure or ground state is in some doubt; see the notes after the results.", "values": {"filled_shells": {"La 5d": {"electrons_per_atom": 2.1, "centre_eV": null, "lower_mark_eV": null, "upper_mark_eV": -1.3}, "La 4f": {"electrons_per_atom": 0.3, "centre_eV": -1.85, "lower_mark_eV": -5.4, "upper_mark_eV": -0.6}, "Zn 3d": {"electrons_per_atom": 10.0, "centre_eV": -7.51, "lower_mark_eV": -7.7, "upper_mark_eV": -7.2}, "As 4s": {"electrons_per_atom": 1.7, "centre_eV": -11.09, "lower_mark_eV": -11.9, "upper_mark_eV": -6.7}, "As 4p": {"electrons_per_atom": 4.4, "centre_eV": -2.84, "lower_mark_eV": -6.0, "upper_mark_eV": -1.0}}, "shares_within_0.3_eV_of_the_valence_band_top_percent": {"As 4p": 84, "Zn 3d": 5, "La 4f": 4, "La 5d": 3, "As 4s": 1, "the rest": 4}, "shares_within_0.3_eV_of_the_conduction_band_bottom_percent": {"La 5d": 56, "As 4p": 14, "La 4f": 4, "As 4s": 2, "Zn 3d": 1, "the rest": 24}, "shares_of_the_highest_filled_state_percent": {"As 4p": 87, "Zn 3d": 5, "La 4f": 4, "the rest": 3}, "shares_of_the_lowest_empty_state_percent": {"La 5d": 57, "As 4p": 15, "As 4s": 1, "La 4f": 1, "Zn 3d": 1, "the rest": 25}}, "structure": {"cell": {"a": 9.809, "c": 4.106}, "sites": [["La", "2c", "1/3", "2/3", 0.25], ["Zn", "6h", 0.3784, 0.047, 0.25], ["As", "6h", 0.4181, 0.3122, 0.25]], "relaxed_in": "r²SCAN+rVV10", "starting_structure": "a calculated one from the Alexandria database"}, "ground_state": {"method": "r²SCAN+rVV10", "program": "our DFT code", "energy_above_hull_meV_per_atom": 64, "magnetic_order": "none"}, "notes_on_the_results": {"notes": ["Part of La 5d lies far down, among the s bands, which pull its lower mark down to −10.4 eV, and can pull its centre too, which comes out at −3.79 eV, so neither is given as a value.", "The remaining notes are on the crystal's structure and ground state.", "The crystal lies 64 meV per atom above another structure of this formula, a measured one (COD 4326722) in space group Pnma.", "At its size, the gap in r²SCAN+rVV10 is typically 20 to 40% too narrow, by our tests, and can be under half the real one."]}, "run_times": {"this_property": ["Our DFT code, r²SCAN+rVV10 single point with density of states (14 atoms, 112 k-points, 686-point k-mesh for the density of states): 28 s on 16 vCPUs (Intel Xeon)."]}}